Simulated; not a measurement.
{"series": "Loss of H from MH3 as a radical, in the gas", "what_changes": "the central atom, M", "about": "These values are gathered from the members' own records, and the series may have further members that aren't given here. A pair of members is compared in the methods that have both. The methods disagree on it if two put it in opposite orders, each by more than any stated margin, and it's otherwise too close to tell if one is within that margin. Signs are counted likewise. A percentage is null where the mean size is within the margin. Agreement between methods doesn't show that they're right.", "quantities": [{"quantity": "the reaction's enthalpy at 298 K, in kJ/mol", "methods_and_checks": [{"for": ["ScH3", "YH3", "LaH3", "LuH3", "TiH3", "ZrH3", "HfH3", "TaH3"], "about": "Single points, in Gaussian bases, on PBE0-D3(BJ) structures, with shared vibrational and spin–orbit terms. CCSD(T) is in a triple-zeta basis, with MP2's correction to quadruple zeta. A member may never have been made. The check that follows covers only the members that are marked as within it. On 30 measured transition metals' bond enthalpies (nearly all to F, Cl or methyl, and none of them to Zr or Hf), ωB97M-V is off by a mean of 18 kJ/mol (4.8%), and passes the marks that were set beforehand."}, {"for": ["BH3", "AlH3", "GaH3", "InH3", "CH3", "SiH3", "GeH3", "SnH3", "PbH3", "NH3", "PH3", "AsH3", "SbH3", "BiH3"], "about": "Single points, in Gaussian bases, on PBE0-D3(BJ) structures, with shared vibrational and spin–orbit terms. CCSD(T) is in a triple-zeta basis, with MP2's correction to quadruple zeta. A member may never have been made. The check that follows covers only the members that are marked as within it. On 36 measured main-group bond enthalpies (nearly all to H, halogens or alkyls, and none of them to Ga or In), ωB97M-V is off by a mean of 10 kJ/mol (3.1%), and passes the marks that were set beforehand."}], "members": [{"member": "ScH3", "ωB97M-V": 293.5, "PBE0-D3(BJ)": 279.0, "r²SCAN-D4": 284.9, "ωB97M(2)": 291.4, "CCSD(T)": 308.9}, {"member": "YH3", "ωB97M-V": 306.0, "PBE0-D3(BJ)": 284.8, "r²SCAN-D4": 288.1, "ωB97M(2)": 295.2, "CCSD(T)": 305.0}, {"member": "LaH3", "ωB97M-V": 298.8, "PBE0-D3(BJ)": 278.9, "r²SCAN-D4": 281.4, "ωB97M(2)": 285.6, "CCSD(T)": 289.4}, {"member": "LuH3", "ωB97M-V": 307.1, "PBE0-D3(BJ)": 284.8, "r²SCAN-D4": 291.4, "ωB97M(2)": 293.6, "CCSD(T)": 304.4}, {"member": "TiH3", "ωB97M-V": 248.4, "PBE0-D3(BJ)": 237.2, "r²SCAN-D4": 248.2, "ωB97M(2)": 249.9, "CCSD(T)": 261.8}, {"member": "ZrH3", "note": "In ωB97M-V the broken-symmetry singlet (a mixture of spins, with ⟨S²⟩ = 0.84 in ωB97M-V) of ZrH2 is only 9 kJ/mol higher, which is too little to be sure of its spin.", "ωB97M-V": 307.3, "PBE0-D3(BJ)": 290.1, "r²SCAN-D4": 292.4, "ωB97M(2)": 305.0, "CCSD(T)": 311.1}, {"member": "HfH3", "note": "In ωB97M-V, HfH2 is a mixture of spins (⟨S²⟩ is 0.37, against 0.00 for a pure singlet), and its energy isn't corrected for that.", "ωB97M-V": 310.1, "PBE0-D3(BJ)": 307.1, "r²SCAN-D4": 314.1, "ωB97M(2)": 315.2, "CCSD(T)": 301.5}, {"member": "TaH3", "note": "TaH3 has a degenerate ground state, whose spin–orbit lowering (about 10 kJ/mol to first order) is treated only roughly, and may be missed in part or wholly. Every method shares that error. The DFT code warned of TaH2 in CCSD(T) (reference not lowest), so that method's value is less sure.", "ωB97M-V": 313.1, "PBE0-D3(BJ)": 299.0, "r²SCAN-D4": 304.5, "ωB97M(2)": 312.7, "CCSD(T)": 313.1}, {"member": "BH3", "ωB97M-V": 444.8, "PBE0-D3(BJ)": 423.9, "r²SCAN-D4": 421.3, "ωB97M(2)": 441.0, "CCSD(T)": 438.9}, {"member": "AlH3", "ωB97M-V": 359.7, "PBE0-D3(BJ)": 333.3, "r²SCAN-D4": 337.1, "ωB97M(2)": 356.1, "CCSD(T)": 354.6}, {"member": "GaH3", "ωB97M-V": 336.7, "PBE0-D3(BJ)": 323.8, "r²SCAN-D4": 327.6, "ωB97M(2)": 339.2, "CCSD(T)": 341.3}, {"member": "InH3", "ωB97M-V": 303.3, "PBE0-D3(BJ)": 288.2, "r²SCAN-D4": 289.4, "ωB97M(2)": 301.5, "CCSD(T)": 301.3}, {"member": "CH3", "note": "It's within the check.", "ωB97M-V": 462.4, "PBE0-D3(BJ)": 453.9, "r²SCAN-D4": 453.6, "ωB97M(2)": 459.3, "CCSD(T)": 460.4}, {"member": "SiH3", "note": "It's within the check.", "ωB97M-V": 280.2, "PBE0-D3(BJ)": 300.6, "r²SCAN-D4": 317.3, "ωB97M(2)": 286.4, "CCSD(T)": 288.2}, {"member": "GeH3", "note": "It's within the check.", "ωB97M-V": 237.7, "PBE0-D3(BJ)": 245.2, "r²SCAN-D4": 260.9, "ωB97M(2)": 242.8, "CCSD(T)": 239.8}, {"member": "SnH3", "note": "It's within the check.", "ωB97M-V": 205.0, "PBE0-D3(BJ)": 204.4, "r²SCAN-D4": 216.7, "ωB97M(2)": 204.7, "CCSD(T)": 199.2}, {"member": "PbH3", "note": "It's within the check.", "ωB97M-V": 138.0, "PBE0-D3(BJ)": 134.9, "r²SCAN-D4": 145.1, "ωB97M(2)": 134.9, "CCSD(T)": 131.5}, {"member": "NH3", "ωB97M-V": 448.1, "PBE0-D3(BJ)": 435.4, "r²SCAN-D4": 430.3, "ωB97M(2)": 450.0, "CCSD(T)": 445.8}, {"member": "PH3", "note": "It's within the check.", "ωB97M-V": 346.8, "PBE0-D3(BJ)": 332.5, "r²SCAN-D4": 332.3, "ωB97M(2)": 346.1, "CCSD(T)": 342.1}, {"member": "AsH3", "note": "It's within the check.", "ωB97M-V": 306.4, "PBE0-D3(BJ)": 300.9, "r²SCAN-D4": 303.2, "ωB97M(2)": 311.4, "CCSD(T)": 309.7}, {"member": "SbH3", "note": "It's within the check.", "ωB97M-V": 274.9, "PBE0-D3(BJ)": 269.1, "r²SCAN-D4": 270.4, "ωB97M(2)": 278.4, "CCSD(T)": 277.3}, {"member": "BiH3", "ωB97M-V": 243.2, "PBE0-D3(BJ)": 238.8, "r²SCAN-D4": 240.0, "ωB97M(2)": 245.0, "CCSD(T)": 246.1}], "agreement": {"margin": 4.0, "all methods": {"on_each_member's_sign": {"agree": 22, "disagree": 0}, "on_each_pair's_order": {"agree": 191, "disagree": 17, "too_close_to_tell": 23}}, "PBE0-D3(BJ) against ωB97M-V": {"on_each_member's_sign": {"agree": 22, "disagree": 0}, "on_each_pair's_order": {"agree": 202, "disagree": 8, "too_close_to_tell": 21}, "mean_difference": -10.3, "mean_absolute_difference_as_percent_of_the_mean_size": 4.2, "mean_absolute_difference_in_changes_between_members_as_percent_of_their_mean_size": 14.2}, "r²SCAN-D4 against ωB97M-V": {"on_each_member's_sign": {"agree": 22, "disagree": 0}, "on_each_pair's_order": {"agree": 202, "disagree": 10, "too_close_to_tell": 19}, "mean_difference": -5.51, "mean_absolute_difference_as_percent_of_the_mean_size": 4.2, "mean_absolute_difference_in_changes_between_members_as_percent_of_their_mean_size": 19.4}, "ωB97M(2) against ωB97M-V": {"on_each_member's_sign": {"agree": 22, "disagree": 0}, "on_each_pair's_order": {"agree": 210, "disagree": 1, "too_close_to_tell": 20}, "mean_difference": -1.19, "mean_absolute_difference_as_percent_of_the_mean_size": 1.3, "mean_absolute_difference_in_changes_between_members_as_percent_of_their_mean_size": 7.4}, "CCSD(T) against ωB97M-V": {"on_each_member's_sign": {"agree": 22, "disagree": 0}, "on_each_pair's_order": {"agree": 203, "disagree": 4, "too_close_to_tell": 24}, "mean_difference": -0.00455, "mean_absolute_difference_as_percent_of_the_mean_size": 1.7, "mean_absolute_difference_in_changes_between_members_as_percent_of_their_mean_size": 8.9}}}, {"quantity": "the length of the bond that breaks, in Å", "methods_and_checks": ["Relaxed in PBE0-D3(BJ), in the DFT code. On 33 measured gas-phase bond lengths, PBE0-D3(BJ) is off by a mean of 0.009 Å (0.5%), and passes the marks that were set beforehand."], "members": [{"member": "ScH3", "PBE0-D3(BJ)": 1.818}, {"member": "YH3", "PBE0-D3(BJ)": 1.977}, {"member": "LaH3", "PBE0-D3(BJ)": 2.088}, {"member": "LuH3", "PBE0-D3(BJ)": 1.938}, {"member": "TiH3", "PBE0-D3(BJ)": 1.731}, {"member": "ZrH3", "PBE0-D3(BJ)": 1.856}, {"member": "HfH3", "PBE0-D3(BJ)": 1.845}, {"member": "TaH3", "PBE0-D3(BJ)": 1.788}, {"member": "BH3", "PBE0-D3(BJ)": 1.193}, {"member": "AlH3", "PBE0-D3(BJ)": 1.584}, {"member": "GaH3", "PBE0-D3(BJ)": 1.554}, {"member": "InH3", "PBE0-D3(BJ)": 1.725}, {"member": "CH3", "PBE0-D3(BJ)": 1.079}, {"member": "SiH3", "PBE0-D3(BJ)": 1.485}, {"member": "GeH3", "PBE0-D3(BJ)": 1.531}, {"member": "SnH3", "PBE0-D3(BJ)": 1.716}, {"member": "PbH3", "PBE0-D3(BJ)": 1.775}, {"member": "NH3", "PBE0-D3(BJ)": 1.012}, {"member": "PH3", "PBE0-D3(BJ)": 1.419}, {"member": "AsH3", "PBE0-D3(BJ)": 1.518}, {"member": "SbH3", "PBE0-D3(BJ)": 1.708}, {"member": "BiH3", "PBE0-D3(BJ)": 1.785}]}]}